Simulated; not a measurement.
{"title": "Y dissolved in W", "series": ["Guests in W, on the host's site", "Y in elemental metals, on the host's site"], "method": "Plane-wave PAW DFT in our DFT code, in a neutral periodic cell of the ideal crystal, of fixed size, at 0 K, with no zero-point energy or spin–orbit coupling. The learned potential PET-OMat-S 1.0 proposed starting structures, and gives none of the values. r²SCAN relaxed them with quicker settings: a 2×2×2 k-mesh, a smearing of 0.2 eV, coarser grids, larger cores for a host's late metals, and plane waves that fade out around 390 eV. r²SCAN's energies are single points at those structures, on a 5×5×5 mesh (interpolated from a coarser one) with that cutoff at 390 eV and a search for lower electronic and magnetic states, and are extrapolated from a smearing of 0.1 eV to none. PBEsol, RPBE and optB86b-vdW gave single points on the coarse mesh, with spin only where r²SCAN has moments and with those structures stretched to each one's own lattice, and take r²SCAN's correction for the mesh.", "definitions": "A solution energy is that of putting one guest atom in the crystal, and is positive where that costs energy. The guest comes from hexagonal close-packed Y. A removed host atom joins the host. A relaxation volume is by how much the defect would swell a free crystal, from the cell's pressure. The strain energy is roughly what that swelling would take off the solution energy, and hasn't been taken off. A route's highest saddle includes the making of any vacancy, and so is its activation energy in equilibrium, along its easiest direction. Routes and sites that aren't listed aren't compared, and may be lower.", "known_errors": "These solution energies haven't been checked against measurements. In metals, solutes' activation energies by vacancies were on average 6% off the measured ones, and their differences 74%. That misses our mark for the differences. In tests, a final mesh 1.6 times as dense moved 9 solution energies by 0.03 eV on average (0.9% of their size, and 0.06 eV at most). Cells of twice the size moved 15 solution energies by 0.05 eV on average (1.4% of their size, and 0.19 eV at most). VASP in our DFT code's place moved 9 solution energies by 0.01 eV on average (0.3% of their size, and 0.03 eV at most).", "host": {"name": "W", "structure": "body-centred cubic", "space_group": "Im-3m (229)", "r²SCAN lattice constants, Å": [3.169, 3.169, 3.169], "r²SCAN bulk modulus, GPa": 319, "supercell": "108 sites, at least 13.44 Å from their images"}, "sites": {"on the W site": {"solution energy, eV": {"r²SCAN": 2.33, "PBEsol": 1.89, "RPBE": 2.13, "optB86b-vdW": 1.78}, "agreement": "r²SCAN, PBEsol, RPBE and optB86b-vdW put it from 1.78 to 2.33 eV, a spread of 24% of r²SCAN's value.", "in r²SCAN": {"guest's nearest atoms' distances, Å": {"W": [2.81, 2.81, 2.81, 2.82, 2.82, 2.82, 2.82, 2.82, 3.19, 3.2, 3.2, 3.2, 3.2, 3.2]}, "guest's Bader charge, e": 1.28, "guest's Bader volume, Å³": 12.2, "guest's moment, μB": 0.0, "relaxation volume, Å³": 7.4, "those distances in the perfect crystal, Å": {"W": [2.74, 2.74, 2.74, 2.74, 2.74, 2.74, 2.74, 2.74, 3.17, 3.17, 3.17, 3.17, 3.17, 3.17]}, "guest's distance from the site, Å": 0.0, "largest move of a host atom, Å": 0.07, "strain energy of the fixed cell, eV": 0.03, "atoms around the guest (x y z from it, Å)": "W -1.62 1.63 -1.63; W -1.62 -1.63 1.63; W -1.62 -1.63 -1.63; W -1.62 1.63 1.63; W 1.62 -1.63 -1.63; W 1.62 -1.63 1.63; W 1.62 1.63 1.63; W 1.62 1.63 -1.63; W -3.19 0.00 0.00; W 3.20 0.00 0.00; W 0.00 0.00 -3.20; W 0.00 -3.20 0.00; W 0.00 3.20 0.00; W 0.00 0.00 3.20"}}}, "compared": {"each route's highest saddle over the guest on its lowest site, eV": {"by vacancies": {"r²SCAN": 5.07, "PBEsol": 4.86, "RPBE": 4.55, "optB86b-vdW": 4.7}}}, "run_times": ["r²SCAN relaxation of the perfect supercell, in our DFT code (108 atoms): 88 s on 16 vCPUs (AMD EPYC).", "r²SCAN single points at the full cutoff, on the fine mesh with a search for lower electronic states, and on the coarse mesh, in our DFT code (108 atoms): 677 s on 16 vCPUs (AMD EPYC).", "single points in PBEsol, RPBE, optB86b-vdW, in our DFT code (108 atoms): 211 s on 8 vCPUs (AMD EPYC).", "relaxations of a reference crystal or molecule in each functional, in our DFT code, 4 runs (1 to 2 atoms): 4 to 22 s each on 8 vCPUs (AMD EPYC, Intel Xeon).", "a search for single sites' forms with the learned potential PET-OMat-S 1.0, which only proposes structures (108 atoms): 51 s on 4 vCPUs (AMD EPYC).", "r²SCAN relaxations of one site, in our DFT code (108 atoms): 153 s on 8 vCPUs (Intel Xeon 6975P-C).", "r²SCAN single points at the full cutoff, on the fine mesh with a search for lower electronic states, and on the coarse mesh, in our DFT code (108 atoms): 39 s on one H100.", "single points in PBEsol, RPBE, optB86b-vdW, in our DFT code (108 atoms): 12 s on one H100."]}